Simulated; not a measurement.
{"formula": "GdAg3Cl6", "space_group": "C2", "property": "magnetic ordering temperature, exchange couplings and magnons", "method": {"name": "r²SCAN+rVV10 fit to collinear orders' energies, with a classical Monte Carlo", "program": "The DFT code and UppASD 6.0.2", "known_error": "Our tests had too few crystals with such spins to give its error."}, "notes": ["These values belong to the calculated collinear order, which may well not be the real one, and another order would have others.", "The couplings are from the energies of collinear orders, with the relaxed crystal held. 16 runs were made, in cells of up to 40 atoms. The k-meshes have 10 to 24 points.", "The remaining notes are on the crystal's structure and ground state.", "The gap of a halide in r²SCAN+rVV10 is typically 25 to 35% too narrow, by our tests.", "r²SCAN+rVV10 can choose the wrong magnetic order, or give one to a crystal that really has none."], "caution": "The crystal's structure or ground state is in some doubt; see the notes after the results.", "values": {"curie_temperature_K": null}, "structure": {"cell": {"a": 6.753, "b": 11.695, "c": 6.624, "beta": 110.03}, "sites": [["Ag", "2a", 0, 0, 0], ["Ag", "2a", 0, 0.3356, 0], ["Ag", "2b", 0, 0.8364, 0.5], ["Gd", "2a", 0, 0.6649, 0], ["Cl", "4c", 0.243, 0.8288, 0.2497], ["Cl", "4c", 0.2464, 0.5039, 0.2496], ["Cl", "4c", 0.2545, 0.1678, 0.2443]], "relaxed_in": "r²SCAN+rVV10", "starting_structure": "a calculated one, made by putting other elements into a structure from the Materials Project or the Crystallography Open Database and relaxing it with the learned potential PET-OMat"}, "ground_state": {"method": "r²SCAN+rVV10", "program": "dft", "energy_above_hull_meV_per_atom": 42, "magnetic_order": "ferromagnetic", "kind_of_order_is_decided_in_this_method": false}, "notes_on_the_results": {"notes": ["They are fitted to E = −Σ J e·e over pairs of unit vectors, so a positive J favours parallel spins. There are 5 couplings, out to 8.6 Å, which take in those of longer bonds. The fit misses the energies by 0.00 meV per spin, where those energies span 0.03 meV per spin. The spins are Gd 7.0 μB, by the orders' net moments.", "No coupling reaches 0.01 meV, so its spins are as good as free, and there are no values.", "The remaining notes are on the crystal's structure and ground state.", "The magnetic order is undecided, since the lowest states are too close to rank with confidence."]}, "run_times": {"this_property": ["r²SCAN+rVV10 single point, 16 runs (spin-polarised): from 15 s (20 atoms, 18 k-points) to 56 s (40 atoms, 12 k-points) on 16 vCPUs (Intel Xeon), summing to 8.3 min."]}}